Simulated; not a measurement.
{"formula": "NbVGaC", "space_group": "P6_3mc", "property": "Bader charges", "method": {"name": "r²SCAN, with Bader's analysis of the density", "program": "our DFT code", "known_error": "In our tests on over 100 crystals, our DFT code's and VASP's mean charges of an element differed by 0.01 e in the median, and by about 0.3 e at most, in perchlorates, where our DFT code's match a calculation with all the electrons."}, "notes": ["A Bader charge is not an oxidation state: in a salt it's usually smaller, and in an alloy it also counts how the atoms share the space.", "Our own script averages the atoms' charges, and gives any maximum of the density on a bond between two like atoms of a non-metal or metalloid to those atoms.", "Electrons between the atoms, as in an electride, count as an atom's unless the density has a maximum there."], "values": {"mean_charges_e": {"Nb": 1.21, "V": 1.25, "Ga": -0.64, "C": -1.82}, "mean_basin_volumes_Å3": {"Nb": 13.5, "V": 9.6, "Ga": 18.6, "C": 10.9}}, "structure": {"cell": {"a": 3.036, "c": 13.187}, "sites": [["Nb", "2b", "1/3", "2/3", 0], ["V", "2b", "1/3", "2/3", 0.3244], ["Ga", "2b", "1/3", "2/3", 0.6685], ["C", "2a", 0, 0, 0.4016]], "relaxed_in": "r²SCAN", "starting_structure": "a calculated one from the Open Quantum Materials Database"}, "ground_state": {"method": "r²SCAN", "program": "our DFT code", "energy_above_hull_meV_per_atom": 30, "magnetic_order": "none"}, "run_times": {"this_property": ["Our DFT code, r²SCAN single point with Bader charges (8 atoms, 1,024 k-points): 35 s on 4 vCPUs (Intel Xeon)."]}}